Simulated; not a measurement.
{"material": "amorphous Al₀.₉Hf₀.₁O₁.₁₃N₀.₂₈ on GaN", "family": "amorphous insulators on GaN and silicon carbide", "design": {"channel": "GaN", "host": "Al", "guest": "Hf", "share": 0.1, "nitrogen": 0.2}, "what": "one cell of amorphous Al₀.₉Hf₀.₁O₁.₁₃N₀.₂₈", "formula": "Al46Hf5N14O58", "method": "Quenched from the melt with the learned potential PET-MAD, which also gave the vibrations, and relaxed with its cell in r²SCAN (our DFT code). The gap with vibrations is from one snapshot, so its difference from the gap at rest is noisy. A gap is at Γ. It passes over one filled level for every 20 anions, and up to as many empty ones that are spread over fewer than ten atoms. Our DFT code is version 0.2.0, and VASP is version 6.6.1, in our patched build r10. PET-MAD gives forces in two ways, as the gradient of its energy and by a quicker direct prediction, which needn't agree with it. This cell was quenched with the gradient, and the glasses in the method's own check against measurements with the direct forces. The optical permittivity is from r²SCAN in VASP.", "check_against_measurements": {"summary": "Barriers for holes were compared with 18 photoemission values from three groups, mostly of simple oxides on GaN. A change of insulator within one group's values was 0.63 eV off, against 1.03 eV for predicting no change, but among the metal oxides alone it was hardly better than predicting no change. Barriers for electrons failed the same check (1.6 eV off, no better than no change), and oxynitrides, the interface's own dipole and the other properties are unchecked.", "properties": {"barrier for holes": {"bar": "missed, with an error in a change of 0.63 eV, where 0.5 was allowed and predicting no change gives 1.03", "least_change_taken_as_resolved": "0.65 eV"}}, "failed": {"barrier for electrons": "an error in a change of 1.63 eV, against a bar of 0.50 and 1.60 for predicting no change"}}, "known_limit": "Against 12 measured cases on GaN and SiC, ten of this method's conduction edges were within about 0.8 eV, as often high as low. MgO's was about 3 eV too low, and that of an oxide of Al and Ti 1.5 eV too high. So a change in the barrier for electrons between insulators was no better than predicting none.", "caveats": ["By our own rule, a cell is partly crystallised if its cations' strongest Bragg peak is over half a perfect crystal's. Glassy ones have 0.15 to 0.4 of it, and some lie between.", "The hybrid's gaps of these glasses can miss those of real films by about 2 eV either way. Silica's is 9.9 eV against a measured 8.9 (Afanas'ev and Stesmans, 2000), and MgO's barriers on GaN are 2.3 eV for holes and 0.1 for electrons, against a measured 1.2 and 2.8 (Supardan and colleagues, 2019)."], "quench_ps": 13.8, "partly_crystallised": false, "density_g_cm3": 3.799, "optical_permittivity_zz": 3.161, "gap_ev": {"r2scan": 3.995, "hse06": 4.909, "dielectric_dependent_pbe0": 6.239, "dielectric_dependent_pbe0_with_vibrations": 6.096}, "cations": {"Al": {"anions_around": 4.37, "median_bond_angstrom": 1.825}, "Hf": {"anions_around": 6.2, "median_bond_angstrom": 2.113}}, "largest_force_left_ev_angstrom": 0.039, "structure_from_learned_potential": {"lattice_angstrom": [[11.266, 0.0, 0.0], [0.0, 11.266, 0.0], [0.0, 0.0, 11.266]], "sites_fractional": [["O", 0.4139, 0.1887, 0.6578], ["O", 0.0542, 0.9352, 0.1119], ["Al", 0.6162, 0.0582, 0.9408], ["N", 0.8619, 0.0922, 0.6692], ["Al", 0.3392, 0.6992, 0.82], ["O", 0.2326, 0.4882, 0.3128], ["O", 0.9949, 0.5607, 0.1736], ["Al", 0.1085, 0.5065, 0.765], ["Al", 0.2379, 0.798, 0.5616], ["O", 0.9831, 0.7673, 0.9276], ["O", 0.0912, 0.1749, 0.548], ["O", 0.8957, 0.0008, 0.9392], ["Al", 0.4176, 0.2209, 0.0972], ["Al", 0.0015, 0.9856, 0.2572], ["O", 0.9137, 0.7219, 0.5099], ["Al", 0.3632, 0.1858, 0.8079], ["O", 0.5251, 0.931, 0.9834], ["Hf", 0.5384, 0.7168, 0.316], ["O", 0.1499, 0.6696, 0.041], ["Al", 0.1696, 0.2955, 0.6162], ["O", 0.7081, 0.894, 0.5308], ["O", 0.9872, 0.0035, 0.4439], ["O", 0.5126, 0.8774, 0.3644], ["Al", 0.9008, 0.1309, 0.0291], ["O", 0.4726, 0.6879, 0.7316], ["O", 0.2794, 0.2839, 0.0219], ["Al", 0.8155, 0.3883, 0.4291], ["O", 0.3369, 0.1201, 0.4255], ["N", 0.9755, 0.6024, 0.7258], ["N", 0.2984, 0.6464, 0.5303], ["O", 0.818, 0.838, 0.7176], ["Al", 0.5971, 0.4289, 0.2314], ["Al", 0.8159, 0.794, 0.2609], ["O", 0.2082, 0.2425, 0.7752], ["O", 0.7355, 0.9257, 0.2745], ["O", 0.8296, 0.2336, 0.4711], ["Al", 0.6431, 0.2218, 0.4458], ["Al", 0.3403, 0.5631, 0.2298], ["O", 0.1717, 0.8557, 0.4154], ["N", 0.1113, 0.4449, 0.6173], ["Al", 0.8617, 0.4739, 0.1493], ["O", 0.1462, 0.0572, 0.2723], ["Al", 0.3819, 0.004, 0.9871], ["Hf", 0.7551, 0.2302, 0.7488], ["N", 0.9098, 0.1141, 0.2077], ["O", 0.6471, 0.2855, 0.6211], ["Al", 0.9862, 0.5626, 0.5549], ["O", 0.2886, 0.4928, 0.0987], ["Al", 0.8292, 0.5213, 0.701], ["O", 0.3508, 0.7159, 0.2091], ["Al", 0.9766, 0.6662, 0.05], ["O", 0.3405, 0.0847, 0.1188], ["Al", 0.9547, 0.0682, 0.8045], ["Al", 0.1841, 0.0389, 0.1176], ["O", 0.8311, 0.3963, 0.7901], ["O", 0.9124, 0.3995, 0.3015], ["O", 0.4759, 0.1429, 0.9546], ["N", 0.7205, 0.1053, 0.0587], ["O", 0.8638, 0.548, 0.9949], ["Al", 0.2746, 0.7614, 0.0786], ["Al", 0.4929, 0.3192, 0.609], ["O", 0.5622, 0.6573, 0.4945], ["O", 0.708, 0.6208, 0.7013], ["O", 0.0696, 0.5617, 0.4241], ["O", 0.668, 0.0559, 0.7894], ["Al", 0.4172, 0.0657, 0.5542], ["Al", 0.2142, 0.509, 0.4893], ["O", 0.4281, 0.3249, 0.8378], ["N", 0.5563, 0.3261, 0.1037], ["N", 0.5329, 0.5175, 0.8916], ["Al", 0.3595, 0.2695, 0.392], ["Hf", 0.98, 0.7847, 0.7442], ["O", 0.322, 0.0362, 0.8421], ["Al", 0.7504, 0.0677, 0.2138], ["Al", 0.7036, 0.264, 0.0564], ["Al", 0.5353, 0.7793, 0.0095], ["N", 0.2918, 0.9643, 0.5933], ["O", 0.6559, 0.1182, 0.3272], ["O", 0.082, 0.8216, 0.602], ["O", 0.3897, 0.7341, 0.967], ["Hf", 0.7386, 0.7089, 0.5365], ["O", 0.4976, 0.2949, 0.4547], ["O", 0.0973, 0.3367, 0.2125], ["Al", 0.0242, 0.9141, 0.9613], ["Al", 0.9555, 0.2683, 0.2114], ["O", 0.2585, 0.9097, 0.0362], ["Al", 0.602, 0.6329, 0.8122], ["Al", 0.722, 0.6473, 0.061], ["O", 0.2707, 0.3463, 0.4963], ["N", 0.0794, 0.4205, 0.9176], ["O", 0.6684, 0.2787, 0.9003], ["Al", 0.1497, 0.266, 0.9276], ["O", 0.6583, 0.7203, 0.93], ["N", 0.8624, 0.3219, 0.0774], ["O", 0.6806, 0.3619, 0.3503], ["O", 0.712, 0.5195, 0.163], ["N", 0.8341, 0.5017, 0.5392], ["O", 0.7216, 0.7062, 0.3512], ["O", 0.3572, 0.2881, 0.2387], ["O", 0.8421, 0.7331, 0.12], ["Al", 0.2266, 0.9513, 0.7479], ["Al", 0.915, 0.393, 0.9278], ["Al", 0.4049, 0.4743, 0.7997], ["Al", 0.1965, 0.5301, 0.9777], ["N", 0.2634, 0.553, 0.8292], ["O", 0.5969, 0.7263, 0.1416], ["O", 0.5704, 0.0725, 0.52], ["O", 0.0909, 0.1476, 0.0214], ["N", 0.0749, 0.9604, 0.8071], ["O", 0.448, 0.4648, 0.645], ["O", 0.2494, 0.7967, 0.7496], ["Al", 0.936, 0.1305, 0.5289], ["Al", 0.0674, 0.4845, 0.2896], ["O", 0.4856, 0.5314, 0.2763], ["Hf", 0.1818, 0.0318, 0.4505], ["Al", 0.5442, 0.37, 0.9403], ["Al", 0.4441, 0.6172, 0.5871], ["Al", 0.747, 0.9691, 0.6709], ["Al", 0.2415, 0.355, 0.1612], ["Al", 0.6303, 0.9715, 0.4056], ["Al", 0.0144, 0.8323, 0.4542], ["O", 0.9197, 0.2117, 0.875], ["O", 0.9583, 0.8372, 0.3041]]}, "structure_after_r2scan": {"lattice_angstrom": [[11.177, -0.08, -0.139], [-0.08, 11.469, -0.009], [-0.139, -0.009, 11.109]], "sites_fractional": [["O", 0.4193, 0.189, 0.6633], ["O", 0.0527, 0.9361, 0.1114], ["Al", 0.614, 0.0605, 0.9367], ["N", 0.861, 0.0874, 0.665], ["Al", 0.3395, 0.6982, 0.8209], ["O", 0.2333, 0.4884, 0.3192], ["O", 0.9958, 0.5598, 0.1725], ["Al", 0.109, 0.5041, 0.764], ["Al", 0.2421, 0.7982, 0.5609], ["O", 0.9783, 0.7645, 0.9254], ["O", 0.092, 0.1744, 0.5466], ["O", 0.8928, 0.9974, 0.9372], ["Al", 0.4175, 0.2224, 0.0967], ["Al", 0.0009, 0.987, 0.2583], ["O", 0.9151, 0.7239, 0.5148], ["Al", 0.3622, 0.1877, 0.8122], ["O", 0.5242, 0.9344, 0.9815], ["Hf", 0.5343, 0.7191, 0.3169], ["O", 0.1503, 0.6683, 0.0398], ["Al", 0.1688, 0.2965, 0.6154], ["O", 0.7047, 0.8964, 0.5249], ["O", 0.9877, 0.0022, 0.4433], ["O", 0.509, 0.879, 0.3565], ["Al", 0.9045, 0.1264, 0.0267], ["O", 0.4736, 0.6843, 0.7356], ["O", 0.2785, 0.2827, 0.02], ["Al", 0.8165, 0.3865, 0.4297], ["O", 0.3357, 0.1225, 0.4304], ["N", 0.9781, 0.601, 0.7257], ["N", 0.2973, 0.6469, 0.5339], ["O", 0.8115, 0.8355, 0.7099], ["Al", 0.5962, 0.4289, 0.2318], ["Al", 0.8103, 0.7975, 0.2577], ["O", 0.2052, 0.2427, 0.7742], ["O", 0.7333, 0.9287, 0.2679], ["O", 0.8322, 0.2343, 0.4711], ["Al", 0.643, 0.2213, 0.4461], ["Al", 0.3401, 0.5604, 0.234], ["O", 0.1729, 0.8556, 0.4137], ["N", 0.1092, 0.4429, 0.6147], ["Al", 0.8599, 0.4748, 0.151], ["O", 0.149, 0.056, 0.2737], ["Al", 0.3805, 0.005, 0.9883], ["Hf", 0.7607, 0.2277, 0.7499], ["N", 0.9117, 0.1166, 0.2079], ["O", 0.6518, 0.2858, 0.6206], ["Al", 0.9852, 0.562, 0.5536], ["O", 0.2879, 0.4896, 0.1013], ["Al", 0.8285, 0.5184, 0.6992], ["O", 0.3506, 0.7112, 0.2139], ["Al", 0.9739, 0.6652, 0.0495], ["O", 0.3417, 0.0872, 0.1185], ["Al", 0.9544, 0.0618, 0.8024], ["Al", 0.1849, 0.0378, 0.1182], ["O", 0.8356, 0.3941, 0.7885], ["O", 0.9139, 0.3998, 0.3023], ["O", 0.4743, 0.144, 0.9507], ["N", 0.7223, 0.1074, 0.0548], ["O", 0.8611, 0.5479, 0.9923], ["Al", 0.2757, 0.7613, 0.0808], ["Al", 0.4959, 0.3203, 0.6125], ["O", 0.5608, 0.6639, 0.4974], ["O", 0.7103, 0.6181, 0.7031], ["O", 0.0687, 0.5657, 0.4236], ["O", 0.667, 0.055, 0.7861], ["Al", 0.4202, 0.0682, 0.5594], ["Al", 0.2137, 0.5097, 0.4915], ["O", 0.4249, 0.3294, 0.8387], ["N", 0.5581, 0.3243, 0.1031], ["N", 0.5416, 0.5166, 0.8963], ["Al", 0.357, 0.2691, 0.3951], ["Hf", 0.9769, 0.7813, 0.7375], ["O", 0.3143, 0.0395, 0.8442], ["Al", 0.7505, 0.0698, 0.2121], ["Al", 0.7056, 0.2628, 0.0551], ["Al", 0.5377, 0.7857, 0.0088], ["N", 0.2972, 0.9629, 0.5952], ["O", 0.6557, 0.1181, 0.3258], ["O", 0.0865, 0.8239, 0.6026], ["O", 0.3906, 0.7347, 0.9703], ["Hf", 0.7384, 0.7161, 0.5411], ["O", 0.4983, 0.293, 0.4565], ["O", 0.0977, 0.3382, 0.2132], ["Al", 0.0184, 0.909, 0.9601], ["Al", 0.9547, 0.2701, 0.2112], ["O", 0.2615, 0.9082, 0.0429], ["Al", 0.6059, 0.6321, 0.8146], ["Al", 0.7159, 0.6457, 0.062], ["O", 0.2723, 0.3463, 0.4999], ["N", 0.0803, 0.4201, 0.9179], ["O", 0.6676, 0.2779, 0.8965], ["Al", 0.1443, 0.2648, 0.925], ["O", 0.6584, 0.7256, 0.9301], ["N", 0.8627, 0.3261, 0.0759], ["O", 0.6803, 0.3582, 0.349], ["O", 0.7109, 0.5204, 0.1644], ["N", 0.8323, 0.5022, 0.5366], ["O", 0.7201, 0.7132, 0.3534], ["O", 0.3572, 0.2882, 0.2398], ["O", 0.8405, 0.7292, 0.1203], ["Al", 0.2245, 0.9479, 0.7483], ["Al", 0.9146, 0.4028, 0.9308], ["Al", 0.408, 0.4772, 0.8017], ["Al", 0.197, 0.5306, 0.9787], ["N", 0.2654, 0.5529, 0.8301], ["O", 0.5969, 0.7276, 0.1425], ["O", 0.5724, 0.0727, 0.5198], ["O", 0.0895, 0.1466, 0.0218], ["N", 0.0716, 0.9529, 0.8066], ["O", 0.4528, 0.4659, 0.6454], ["O", 0.2536, 0.798, 0.7514], ["Al", 0.9366, 0.1286, 0.5259], ["Al", 0.0683, 0.4843, 0.2904], ["O", 0.4879, 0.5309, 0.2779], ["Hf", 0.1831, 0.0299, 0.4535], ["Al", 0.5472, 0.3697, 0.9393], ["Al", 0.4452, 0.616, 0.5885], ["Al", 0.7431, 0.9697, 0.6671], ["Al", 0.2409, 0.352, 0.1586], ["Al", 0.6266, 0.9738, 0.4005], ["Al", 0.0161, 0.8309, 0.4524], ["O", 0.9217, 0.2039, 0.8713], ["O", 0.955, 0.8399, 0.3026]]}, "run_times": ["r²SCAN and HSE06 on the channel's crystal in our DFT code (4 atoms): 11 s on 16 vCPUs (Intel Xeon).", "melt and quench of the insulator on the channel with PET-MAD, 10 runs (306 atoms): 625 to 2,075 s each on 16 vCPUs (AMD EPYC, Intel Xeon).", "r²SCAN relaxation of the stack in our DFT code, 10 runs (396 atoms): 451 to 1,004 s each on 16 vCPUs (Intel Xeon).", "melt, quench and vibrations of the glass with PET-MAD, on its energy's gradient, 6 runs (123 atoms): 5,003 to 5,101 s each on 4 vCPUs (AMD EPYC).", "r²SCAN relaxation of the glass in our DFT code, 6 runs (123 atoms): 143 to 293 s each on 16 vCPUs (AMD EPYC).", "levels of the glass in our DFT code, once with HSE06 and twice with dielectric-dependent PBE0, 6 runs (123 atoms): 198 to 424 s each on 16 vCPUs (AMD EPYC, Intel Xeon)."]}